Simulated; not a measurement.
{"formula": "Na2LiRhO4", "space_group": "P2/m", "property": "altermagnetism and spin splitting", "method": {"name": "r²SCAN", "program": "dft", "known_error": "Its classing of a given order agreed with a second analysis for all 137 antiferromagnets in our tests, so it is as sure as the calculated order and structure."}, "notes": ["The remaining notes are on the crystal's structure and ground state.", "r²SCAN can choose the wrong magnetic order, or give one to a crystal that really has none."], "caution": "The crystal's structure or ground state is in some doubt; see the notes after the results.", "structure": {"cell": {"a": 5.17, "b": 3.086, "c": 5.486, "beta": 107.86}, "sites": [["Na", "1a", 0, 0, 0], ["Na", "1e", 0.5, 0.5, 0], ["Li", "1f", 0, 0.5, 0.5], ["Rh", "1g", 0.5, 0, 0.5], ["O", "2m", 0.2666, 0, 0.7051], ["O", "2n", 0.2786, 0.5, 0.2975]], "relaxed_in": "r²SCAN", "starting_structure": "a calculated one from the Alexandria database"}, "values": {"is_altermagnet": false, "largest_spin_moment_within_a_sphere_μB": 0.85}, "ground_state": {"method": "r²SCAN", "program": "dft", "energy_above_hull_meV_per_atom": 0, "magnetic_order": "antiferromagnetic"}, "notes_on_the_results": {"notes": ["In the calculated order, spins are parallel out to 3.09 Å, and opposed in all of the Rh–Rh pairs at 5.17 Å and in all at 5.49 Å. The real crystal's pattern can be another.", "It isn't an altermagnet, since a translation takes one spin's atoms to the other's, which makes the two spins' bands the same at every k-point. None of the orders that were searched is one.", "The remaining notes are on the crystal's structure and ground state.", "Without a U, the gap in r²SCAN of a compound with moments on an open d shell can be several times too narrow.", "The ground state leaves out spin–orbit coupling, which is strong on Rh, and can change or remove the moments, and with them the order and any gap."]}}